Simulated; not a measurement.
{"series": "SiI* + H* → HI* + Si*, on the clean faces of conductors", "what_changes": "the face", "about": "These values are gathered from the members' own records, and the series may have further members that aren't given here. A pair of members is compared in the methods that have both. The methods disagree on it if two put it in opposite orders, each by more than any stated margin, and it's otherwise too close to tell if one is within that margin. Signs are counted likewise. A percentage is null where the mean size is within the margin. Agreement between methods doesn't show that they're right.", "quantities": [{"quantity": "the reaction's energy, in eV", "methods_and_checks": ["Plane-wave PAW DFT. rev-vdW-DF2 made the structures and vibrations, from starts that learned potentials proposed, and r²SCAN+rVV10, optB88-vdW and RPBE are single points on those structures. optB88-vdW is close kin to rev-vdW-DF2, so their agreement shows little, and RPBE has no dispersion, so it binds large fragments too weakly. A star marks what is adsorbed. Each fragment is alone in its cell on a clean face, where a film that grows is crowded and rough. Energies are electronic, with no zero-point energy unless they say so. Against 9 binding energies of H, O and small molecules on Ru, Rh and Ir, derived from measurements, the mean absolute error was 0.33 eV (29% of the mean size) in rev-vdW-DF2, 0.49 (43%) in r²SCAN+rVV10, 0.33 (29%) in optB88-vdW and 0.29 (25%) in RPBE. In rev-vdW-DF2, all of them were too strong. RPBE's error is mostly that of NH₃ and two alkanes, which it binds too weakly or not at all. In rev-vdW-DF2, 7 differences between them of over 0.2 eV (0.61 on average) were 25% off, and 100% had the right sign. So rev-vdW-DF2 missed our pass mark (0.2 eV and 25%, with differences under 50% off and 85% right in sign). Trends between faces are barely tested. No measured case had a halogen, a precursor or a large ligand, or was on Mo or a compound."], "members": [{"member": "CoSi(100)", "rev-vdW-DF2": 1.19, "r²SCAN+rVV10": 1.25, "optB88-vdW": 1.19, "RPBE": 1.11}, {"member": "CoSi₂(110)", "rev-vdW-DF2": 1.31, "r²SCAN+rVV10": 1.6, "optB88-vdW": 1.17, "RPBE": 1.38}, {"member": "CoSi₂(111)", "rev-vdW-DF2": 1.32, "r²SCAN+rVV10": 1.75, "optB88-vdW": 1.23, "RPBE": 1.39}, {"member": "CsCl-type RuSi(110)", "rev-vdW-DF2": 1.18, "r²SCAN+rVV10": 1.33, "optB88-vdW": 1.19, "RPBE": 1.43}, {"member": "Cu(111)", "rev-vdW-DF2": 1.31, "r²SCAN+rVV10": 1.51, "optB88-vdW": 1.27, "RPBE": 1.54}, {"member": "HfSi(210)", "rev-vdW-DF2": 0.96, "r²SCAN+rVV10": 0.93, "optB88-vdW": 1.01, "RPBE": 0.83}, {"member": "IrSi(011)", "rev-vdW-DF2": 1.19, "r²SCAN+rVV10": 1.4, "optB88-vdW": 1.19, "RPBE": 1.12}, {"member": "MnP-type RhSi(011)", "rev-vdW-DF2": 0.91, "r²SCAN+rVV10": 1.06, "optB88-vdW": 0.94, "RPBE": 1.15}, {"member": "Mo(110)", "rev-vdW-DF2": 1.15, "r²SCAN+rVV10": 1.29, "optB88-vdW": 1.18, "RPBE": 1.46}, {"member": "Mo(321)", "rev-vdW-DF2": 0.2, "r²SCAN+rVV10": 0.28, "optB88-vdW": 0.3, "RPBE": 0.54}, {"member": "Mo₃Si(110)", "rev-vdW-DF2": 0.57, "r²SCAN+rVV10": 0.69, "optB88-vdW": 0.6, "RPBE": 0.78}, {"member": "Mo₅Si₃(110)", "rev-vdW-DF2": 1.59, "r²SCAN+rVV10": 1.69, "optB88-vdW": 1.71, "RPBE": 1.75}, {"member": "NbSi₂(10-12)", "note": "SiI* has a pose 0.26 eV lower in rev-vdW-DF2 that counts as broken, though its Si–I distance is only 3.29 Å, so its energy depends on where a bond is taken to end.", "rev-vdW-DF2": 1.52, "r²SCAN+rVV10": 1.68, "optB88-vdW": 1.45, "RPBE": 1.48}, {"member": "NiSi(010)", "rev-vdW-DF2": 1.43, "r²SCAN+rVV10": 1.61, "optB88-vdW": 1.5, "RPBE": 1.6}, {"member": "NiSi(111)", "rev-vdW-DF2": 1.52, "r²SCAN+rVV10": 1.73, "optB88-vdW": 1.56, "RPBE": 1.57}, {"member": "NiSi₂(111)", "rev-vdW-DF2": 0.98, "r²SCAN+rVV10": 1.2, "optB88-vdW": 0.97, "RPBE": 0.85}, {"member": "PtSi(011)", "rev-vdW-DF2": 1.72, "r²SCAN+rVV10": 1.84, "optB88-vdW": 1.73, "RPBE": 1.68}, {"member": "TaSi₂(10-12)", "rev-vdW-DF2": 1.37, "r²SCAN+rVV10": 1.57, "optB88-vdW": 1.25, "RPBE": 1.22}, {"member": "TiSi(210)", "rev-vdW-DF2": 0.95, "r²SCAN+rVV10": 0.92, "optB88-vdW": 0.94, "RPBE": 0.76}, {"member": "Ti₅Si₃(0001)", "note": "SiI* has no spin in r²SCAN+rVV10, which would make the slab a stronger magnet. Its energy includes rev-vdW-DF2's change with spin less the clean slab's, of -0.01 eV. SiI* had the program's warning on its electronic state: unconfirmed state. H* has no spin in r²SCAN+rVV10, which would make the slab a stronger magnet. Its energy includes rev-vdW-DF2's change with spin less the clean slab's, of -0.03 eV. H* had the program's warning on its electronic state: changed order, unconfirmed state. HI* has no spin in r²SCAN+rVV10, which would make the slab a stronger magnet. Its energy includes rev-vdW-DF2's change with spin less the clean slab's, of -0.01 eV. HI* had the program's warning on its electronic state: unconfirmed state. Si* has no spin in r²SCAN+rVV10, which would make the slab a stronger magnet. Its energy includes rev-vdW-DF2's change with spin less the clean slab's, of -0.01 eV. Si* had the program's warning on its electronic state: unconfirmed state.", "rev-vdW-DF2": 2.05, "r²SCAN+rVV10": 2.18, "optB88-vdW": 2.07, "RPBE": 2.1}, {"member": "ZrSi₂(021)", "rev-vdW-DF2": 1.42, "r²SCAN+rVV10": 1.61, "optB88-vdW": 1.37, "RPBE": 1.57}, {"member": "hexagonal MoSi₂(10-11)", "rev-vdW-DF2": 1.35, "r²SCAN+rVV10": 1.48, "optB88-vdW": 1.33, "RPBE": 1.27}, {"member": "tetragonal MoSi₂(110)", "rev-vdW-DF2": 0.82, "r²SCAN+rVV10": 0.8, "optB88-vdW": 0.84, "RPBE": 0.78}, {"member": "tetragonal MoSi₂(112)", "note": "SiI* moves distant atoms of the slab by up to 0.43 Å, so its energy may include a change of the face itself.", "rev-vdW-DF2": 1.23, "r²SCAN+rVV10": 1.45, "optB88-vdW": 1.24, "RPBE": 1.25}, {"member": "tetragonal WSi₂(112)", "rev-vdW-DF2": 1.33, "r²SCAN+rVV10": 1.57, "optB88-vdW": 1.43, "RPBE": 1.33}, {"member": "δ-Ni₂Si(100)", "note": "SiI* is 0.16 eV higher in rev-vdW-DF2 in the lowest pose found with no bond past the usual limit. Si* moves an atom of the slab by 0.76 Å, so it doesn't simply lie on the face as that was cut.", "rev-vdW-DF2": 0.97, "r²SCAN+rVV10": 1.14, "optB88-vdW": 0.89, "RPBE": 0.7}], "agreement": {"margin": 0.05, "all methods but RPBE": {"on_each_member's_sign": {"agree": 26, "disagree": 0}, "on_each_pair's_order": {"agree": 257, "disagree": 13, "too_close_to_tell": 55}}, "all methods": {"on_each_member's_sign": {"agree": 26, "disagree": 0}, "on_each_pair's_order": {"agree": 234, "disagree": 39, "too_close_to_tell": 52}}, "r²SCAN+rVV10 against rev-vdW-DF2": {"on_each_member's_sign": {"agree": 26, "disagree": 0}, "on_each_pair's_order": {"agree": 277, "disagree": 4, "too_close_to_tell": 44}, "mean_difference": 0.155, "mean_absolute_difference_as_percent_of_the_mean_size": 13.3, "mean_absolute_difference_in_changes_between_members_as_percent_of_their_mean_size": 26.5}, "optB88-vdW against rev-vdW-DF2": {"on_each_member's_sign": {"agree": 26, "disagree": 0}, "on_each_pair's_order": {"agree": 271, "disagree": 2, "too_close_to_tell": 52}, "mean_difference": 0.000385, "mean_absolute_difference_as_percent_of_the_mean_size": 4.0, "mean_absolute_difference_in_changes_between_members_as_percent_of_their_mean_size": 18.2}, "RPBE against rev-vdW-DF2": {"on_each_member's_sign": {"agree": 26, "disagree": 0}, "on_each_pair's_order": {"agree": 256, "disagree": 19, "too_close_to_tell": 50}, "mean_difference": 0.0423, "mean_absolute_difference_as_percent_of_the_mean_size": 11.2, "mean_absolute_difference_in_changes_between_members_as_percent_of_their_mean_size": 47.0}}}, {"quantity": "the barrier, as the rise from the reactants to the highest of them, the top and the products, in eV", "methods_and_checks": ["Plane-wave PAW DFT. rev-vdW-DF2 made the structures and vibrations, from starts that learned potentials proposed, and r²SCAN+rVV10, optB88-vdW and RPBE are single points on those structures. optB88-vdW is close kin to rev-vdW-DF2, so their agreement shows little, and RPBE has no dispersion, so it binds large fragments too weakly. A star marks what is adsorbed. Each fragment is alone in its cell on a clean face, where a film that grows is crowded and rough. Energies are electronic, with no zero-point energy unless they say so. Against 15 barriers of small molecules on Ru, Rh, Ir and NiAl, derived from measurements (three are those of functionals that match molecular beams, one of them RPBE), the mean absolute error was 0.41 eV (46% of the mean size) in rev-vdW-DF2, 0.50 (55%) in r²SCAN+rVV10, 0.35 (39%) in optB88-vdW and 0.16 (18%) in RPBE. On average rev-vdW-DF2 put the 7 from the gas 0.56 eV (77%) too low, the 5 splittings on the surface 0.29 eV (31%) too low and the 3 recombinations 0.28 eV (22%) too high. In rev-vdW-DF2, 29 differences between them of over 0.2 eV (0.87 on average) were 58% off, and 86% had the right sign. So rev-vdW-DF2 missed our pass mark (0.2 eV and 25%, with differences under 50% off and 85% right in sign). RPBE met it. Trends between faces are barely tested. No measured case had a halogen, a precursor or a large ligand, or was on Mo or a silicide."]}]}